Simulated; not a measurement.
{"property": "charge levels of a point defect", "host": "diamond", "formula": "C", "space_group": "Fd-3m", "defect": "an interstitial C", "symbol": "C_i", "method": "The defects' values and the gaps are calculated by DFT, and not measured. The main ones are the hybrid HSE06's, with r²SCAN's beside them where those were obtained. The program is the DFT code, a plane-wave PAW code, at 420 eV, with one mean-value k-point in each supercell. In every functional the cell is held at r²SCAN's lattice, and the host's sites and the distances between them are r²SCAN's. At each charge r²SCAN relaxed many starts in the small cell (sites, bonds made or broken, spins and random moves), and the best of those in the main cell. HSE06 then relaxed the best few at the charges that might be stable, with further starts where a carrier might settle on one atom. In the main cell the lowest states' energies add r²SCAN's change from that k-point to a 2×2×2 mesh. Charged cells have Kumagai and Oba's correction (Phys. Rev. B 89, 195205), by our own code, with the static permittivity. Band edges are the perfect crystal's in the same functional, a hybrid's from a coarse mesh plus r²SCAN's change to a fine one, and they aren't shifted to the measured gap. As a check of the size, r²SCAN's lowest structures were relaxed again in the large cell. There is no spin–orbit coupling, dispersion term or vibrational energy. Each run's spin is collinear and fixed. Open shells with no net spin were tried only on dangling bonds in a covalent crystal, or where some moments had turned over by themselves. Holes on separate anions were mostly tried only with parallel spins, so their net spin is undecided.", "known_error": "Against 60 measured levels of pairs, most of them in Si and none a deep one in an oxide, this method's HSE06 missed by 0.09 eV on average and by at most 0.42, so close levels or spins may be in the wrong order, and 14 of the 60 came out metastable or at or beyond a band's edge. Against 18 measured binding energies HSE06 missed by 0.21 eV on average and by at most 0.74, nearly always binding too strongly. Other functionals' values weren't checked against measurements. Levels in wide-gap oxides and nitrides are probably less sure, since they move with the share of exact exchange. The large cell moved about 95% of r²SCAN's levels and bindings by 0.09 eV or less, though it tends to move a layered host's further. Searching 61 defects again, with three times the random moves, found a lower state in HSE06 for 5 of them, by 0.2 to 0.5 eV, and at 7 of 183 stable charges.", "definitions": "Each charge has the lowest sites, shape and spin that were found for it, so a level may join states on unlike sites. Levels are thermodynamic. Stable charges, structures and unlabelled values are HSE06's. A level at or just beyond an edge is of a localised state, and may lie inside the real gap, above all where HSE06's is too narrow. Another functional's values are for the same charges, from its own valence band, and may lie outside its own gap. They're left out where no such state was obtained in it, or its lowest isn't counted. A state isn't counted if a carrier has over 30% of its weight spread on the far half of the atoms, so shallow, hydrogen-like levels are missing, and such a donor or acceptor shows as charged across the gap. Nor is one in which the host breaks down at an extreme charge, by joining its anions with more holes than the parts bring or by further atoms leaving their sites, though most that have a milder charge's shape do count, as do most pairs with v_O at +2. Such states weren't searched in full. A state's energy is its cell's less the perfect cell's, with its electrons exchanged at the valence band's top and no reservoir for its atoms. Its nearest atoms are in Å from its middle. An atom's moment is the spin in its share of the cell, which can be a neighbour's dangling bond's. A small v is a vacancy.", "notes_with_values_in_HSE06_unless_they_name_another_method": ["Some of these results are doubtful; see the notes after them."], "band_gap_eV": {"HSE06": 5.3, "r2SCAN": 4.36}, "stable_charges_in_HSE06": [1, 0, -1, -2], "charge_transition_levels": [{"transition": "(+1/0)", "above_valence_band_eV": {"HSE06": 1.1, "r2SCAN": 0.59, "r2SCAN_in_the_large_cell": 0.58}, "below_conduction_band_in_HSE06_eV": 4.21}, {"transition": "(0/-1)", "above_valence_band_eV": {"HSE06": 4.23, "r2SCAN": 3.67, "r2SCAN_in_the_large_cell": 3.65}, "below_conduction_band_in_HSE06_eV": 1.08}, {"transition": "(-1/-2)", "above_valence_band_eV": {"HSE06": 5.27, "r2SCAN": 4.73, "r2SCAN_in_the_large_cell": 4.67}, "below_conduction_band_in_HSE06_eV": 0.03}], "states": [{"method": "HSE06, with r²SCAN's change to the finer mesh in its energy", "charge": 2, "stable_for_fermi_levels_eV": null, "net_spin_μB": 0, "structure": "One C lies 0.64 Å from a 4-fold site of C, with 3 C at 1.29 to 1.40 Å. Of the host's other atoms, these have drawn apart: C–C from 1.54 to 2.17 Å and C–C from 1.54 to 2.17 Å.", "energy_eV": {"HSE06": -240.242}, "of_which_Kumagai_Oba_correction_eV": 1.378}, {"method": "HSE06, with r²SCAN's change to the finer mesh in its energy", "charge": 1, "stable_for_fermi_levels_eV": [0.0, 1.1], "net_spin_μB": 1, "structure": "One C lies 0.64 Å from a 4-fold site of C, with 3 C at 1.28 to 1.41 Å. Of the host's other atoms, these have drawn apart: C–C from 1.54 to 2.19 Å and C–C from 1.54 to 2.19 Å. Its largest moments, in μB, are 0.35 on C and 0.34 on C.", "energy_eV": {"HSE06": -240.589}, "of_which_Kumagai_Oba_correction_eV": 0.388, "nearest_atoms": ["C 0.00 0.00 0.00", "C 0.00 -1.28 0.00", "C -0.98 0.45 -0.91", "C 0.98 0.45 0.91"]}, {"method": "HSE06, with r²SCAN's change to the finer mesh in its energy", "charge": 0, "stable_for_fermi_levels_eV": [1.1, 4.23], "net_spin_μB": 0, "structure": "One C lies 0.65 Å from a 4-fold site of C, with 3 C at 1.30 to 1.41 Å. Of the host's other atoms, these have drawn apart: C–C from 1.54 to 2.21 Å and C–C from 1.54 to 2.21 Å. Its largest moments, in μB, are 0.64 on C and -0.64 on C. With opposed moments it may be a broken-symmetry stand-in, in which case the true spin state and the gaps to other spins may differ.", "energy_eV": {"HSE06": -239.49}, "of_which_Kumagai_Oba_correction_eV": 0, "nearest_atoms": ["C 0.00 0.00 0.00", "C 0.00 -1.30 0.00", "C 0.94 0.46 0.94", "C -0.94 0.46 -0.94"], "next_state_found": {"method": "HSE06, with r²SCAN's change to the finer mesh in its energy", "higher_by_eV": {"HSE06": 0.02}, "net_spin_μB": 2, "structure": "One C lies 0.65 Å from a 4-fold site of C, with 3 C at 1.30 to 1.41 Å. Of the host's other atoms, these have drawn apart: C–C from 1.54 to 2.21 Å and C–C from 1.54 to 2.21 Å. Its largest moments, in μB, are 0.67 on C and 0.67 on C."}}, {"method": "HSE06, with r²SCAN's change to the finer mesh in its energy", "charge": -1, "stable_for_fermi_levels_eV": [4.23, 5.27], "net_spin_μB": 1, "structure": "One C lies 0.65 Å from a 4-fold site of C, with 3 C at 1.29 to 1.40 Å. Of the host's other atoms, these have drawn apart: C–C from 1.54 to 2.20 Å and C–C from 1.54 to 2.20 Å. Its largest moments, in μB, are 0.64 on C.", "energy_eV": {"HSE06": -235.264}, "of_which_Kumagai_Oba_correction_eV": 0.24, "nearest_atoms": ["C 0.00 0.00 0.00", "C 0.01 -1.29 -0.01", "C -0.93 0.46 -0.94", "C 0.93 0.46 0.93"], "next_state_found": {"method": "HSE06", "higher_by_eV": {"HSE06": 0.35}, "net_spin_μB": 1, "structure": "One C lies 0.72 Å from a 4-fold site of C, with 4 C at 1.33 to 1.59 Å. Of the host's other atoms, these have drawn apart: C–C from 1.54 to 2.30 Å, C–C from 1.54 to 2.21 Å and C–C from 1.54 to 2.21 Å. Its largest moments, in μB, are 0.65 on C."}}, {"method": "HSE06, with r²SCAN's change to the finer mesh in its energy", "charge": -2, "stable_for_fermi_levels_eV": [5.27, 5.3], "net_spin_μB": 0, "structure": "One C lies 0.71 Å from a 4-fold site of C, with 4 C at 1.33 to 1.58 Å. Of the host's other atoms, these have drawn apart: C–C from 1.54 to 2.34 Å, C–C from 1.54 to 2.22 Å and C–C from 1.54 to 2.23 Å.", "energy_eV": {"HSE06": -229.994}, "of_which_Kumagai_Oba_correction_eV": 1.066, "nearest_atoms": ["C 0.00 0.00 0.00", "C -0.28 -1.27 -0.29", "C -1.15 0.52 0.71", "C 0.71 0.52 -1.16", "C 1.09 -0.37 1.08", "C 0.65 -1.78 0.64", "C -0.30 1.33 1.61", "C 1.62 1.33 -0.31"], "next_state_found": {"method": "HSE06, with r²SCAN's change to the finer mesh in its energy", "higher_by_eV": {"HSE06": 0.1}, "net_spin_μB": 0, "structure": "One C lies 0.65 Å from a 4-fold site of C, with 3 C at 1.30 to 1.40 Å. Of the host's other atoms, these have drawn apart: C–C from 1.54 to 2.22 Å and C–C from 1.54 to 2.20 Å."}}], "search": {"charges_tried": [-4, -3, -2, -1, 0, 1, 2, 3, 4], "r2SCAN_relaxations_in_the_small_cell": 500, "r2SCAN_relaxations_in_the_main_cell": 19, "HSE06_relaxations": 9}, "host_crystal": {"lattice": "relaxed in r²SCAN", "primitive_cell_Å": ["0.0000 1.7800 -1.7800", "-1.7800 -1.7800 0.0000", "0.0000 1.7800 1.7800"], "atoms_Å": ["C -1.3350 0.4450 -1.3350", "C -0.4450 1.3350 1.3350"], "static_permittivity_in_r2SCAN_xx_yy_zz": [5.8, 5.8, 5.8], "supercells": {"small": {"atoms": 96, "nearest_image_Å": 8.7}, "main": {"atoms": 216, "nearest_image_Å": 10.7, "matrix": [[-3, 0, 3], [-3, 0, -3], [-3, -6, -3]], "k_point": [0.23, -0.23, -0.25]}, "large": {"atoms": 512, "nearest_image_Å": 14.2}}}, "notes_on_the_results": {"notes_with_values_in_HSE06_unless_they_name_another_method": ["C_i(0) has another spin within 0.1 eV, so its spin is undecided."]}, "run_times": ["search of many r²SCAN relaxations, four at a time, in the small cell, 9 runs (97 atoms): 233 to 778 s each on 16 vCPUs (AMD EPYC).", "r²SCAN relaxation, in the main cell, 20 runs: 29 to 98 s each on 8 vCPUs (AMD EPYC).", "HSE06 band edges, in the primitive cell (2 atoms): 8 s on 32 vCPUs (AMD EPYC).", "r²SCAN band edges, in the primitive cell, 2 runs (2 atoms): 6 to 27 s each on 32 vCPUs (AMD EPYC).", "HSE06 relaxation, in the main cell, 10 runs: 4 to 9 s each on one H100.", "r²SCAN single point, in the main cell on 2×2×2 k-points, 15 runs: 33 to 120 s each on 16 vCPUs (AMD EPYC).", "r²SCAN single point, in the main cell, 7 runs: 23 to 45 s each on 8 vCPUs (AMD EPYC).", "r²SCAN relaxation, in the large cell: 44 s on 32 vCPUs (AMD EPYC).", "r²SCAN relaxation, in the large cell, 5 runs: 5 to 8 s each on one H100."]}